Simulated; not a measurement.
{"formula": "PbCl2", "space_group": "Pnma", "property": "the gap and the moments in a hybrid functional", "method": {"name": "a hybrid functional, starting from the crystal as relaxed in r²SCAN+rVV10", "program": "dft", "settings": {"hybrid": "B3LYP"}, "run_in": "B3LYP", "as_run": ["The DFT code calculated the crystal as relaxed in r²SCAN+rVV10, with no atom moved, in B3LYP, which has 20% exact exchange at every range, with parameters fitted to molecules."], "in_general": "Bands and any moments are made self-consistent in the hybrid from the ground state's magnetic order, with atoms held and without spin–orbit coupling. The less a crystal screens, the more exact exchange it needs. In our tests against 125 nonmagnetic solids' measured gaps, HSE06 was mostly nearer where PBE0 gave under 5 eV, which averaged 0.5 too wide. PBE0 was nearer above. Beyond 6.5 eV both fell short. The DFT code gives the levels and the moments, and our own scripts find the band edges among them.", "caveats": ["Spin–orbit coupling, which is left out, may narrow this gap. In our tests on 186 insulators with lead, pooled over methods from PBE and r²SCAN to hybrids and G₀W₀, it took 0.3 eV off the gap in the median, and up to 1.4."]}, "notes": ["The DFT code calculated the crystal as relaxed in r²SCAN+rVV10, with no atom moved, in B3LYP, which has 20% exact exchange at every range, with parameters fitted to molecules."], "values": {"band_gap_by_B3LYP_in_eV": 5.21}, "structure": {"cell": {"a": 7.565, "b": 4.52, "c": 9.05}, "sites": [["Pb", "4c", 0.2382, 0.25, 0.0966], ["Cl", "4c", 0.0208, 0.25, 0.8382], ["Cl", "4c", 0.1422, 0.25, 0.4247]], "relaxed_in": "r²SCAN+rVV10", "starting_structure": "a measured one from the Crystallography Open Database"}, "notes_on_the_results": {"notes": ["Band gap (B3LYP): 5.21 eV, indirect, from the zone-boundary point k = (0, 0.5, 0) to a point near k = (0.36, 0.26, 0.02). The least direct gap is 5.36 eV, at a point near k = (0.33, 0.31, 0). Spin–orbit coupling, which is left out, may narrow this gap. In our tests on 186 insulators with lead, pooled over methods from PBE and r²SCAN to hybrids and G₀W₀, it took 0.3 eV off the gap in the median, and up to 1.4. r²SCAN+rVV10's own gap is 4.25 eV, and its least direct gap is 4.38 eV. Here k is in the reciprocal axes of the conventional cell."]}, "run_times": {"this_calculation": ["B3LYP single point with band energies (12 atoms, 16 k-points, bands at 9 k-points): 1.8 min on 16 vCPUs (AMD EPYC)."]}}